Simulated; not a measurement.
{"formula": "CsAu2AsSe4", "space_group": "I222", "property": "relaxed structure and formation energy", "method": {"name": "r²SCAN+rVV10", "program": "our DFT code"}, "notes": ["A learned potential took the relaxation's first steps, and DFT finished it. No distortion of lower symmetry was looked for, except any that an order of spins or orbitals brings, so the crystal may be unstable against one.", "The values with spin–orbit coupling rest on a further run, with no atom moved. All the others leave it out. In our tests on six compounds, our DFT code and VASP differed by 0.01 eV per atom on average in the coupling's effect on the formation energy.", "The hull is built from a list of measured and predicted phases of these elements, in the same method. Most of those were relaxed by a learned potential and then loosely by DFT, which in a few left the potential's cell as it was.", "In our tests the cohesive energies of 22 transition metals missed by 0.4 eV per atom on average, and a compound carries its elements' errors in proportion.", "The formation energy is relative to bcc Cs, fcc Au, grey As and trigonal Se.", "Our list of phases has no other structure of this formula, so none was compared."], "caution": "Some of these results are doubtful; see the notes after them.", "values": {"formation_energy_eV_per_atom": -0.369, "energy_above_hull_meV_per_atom": 57, "cohesive_energy_eV_per_atom": 3.15, "band_gap_eV": 0.97, "gap_is_direct": true, "least_direct_gap_eV": 0.97, "density_g_per_cm3": 6.17, "volume_Å3_per_atom": 30.86, "magnetic_order": "none", "formation_energy_with_spin_orbit_eV_per_atom": -0.358, "band_gap_with_spin_orbit_eV": 0.94, "least_direct_gap_with_spin_orbit_eV": 0.94, "dimensions_of_bonding": 3, "is_polar": false, "nearest_neighbours_Å": {"As–Se": 2.36, "Au–Se": 2.42, "Cs–Se": 3.67}, "neighbours": {"Cs": "8 Se (4 at 3.67 and 4 at 3.69 Å)", "Au": "2 Se at 2.42 Å (174° apart) and 1 Au at 3.02 Å [2 more Se at 3.48 Å]", "As": "4 Se at 2.36 Å [AsSe₄ tetrahedron, angles 106 to 114°]", "Se": "1 As at 2.36 Å, 1 Au at 2.42 Å (As–Se–Au 97°) and 2 Cs at 3.67 and 3.69 Å"}, "lowest_mixture_of_other_formulas": [{"formula": "AuSe", "space_group": "C2/m", "share_of_atoms": 0.5, "formation_energy_eV_per_atom": -0.088, "structure_is_from": "the Materials Project"}, {"formula": "CsAsSe2", "space_group": "P2_1/c", "share_of_atoms": 0.5, "formation_energy_eV_per_atom": -0.763, "structure_is_from": "the Materials Project"}], "energy_above_that_mixture_meV_per_atom": 57}, "structure": {"cell": {"a": 6.475, "b": 8.412, "c": 9.067}, "sites": [["Cs", "2a", 0, 0, 0], ["Au", "4j", 0, 0.5, 0.1667], ["As", "2c", 0, 0, 0.5], ["Se", "8k", 0.1974, 0.1692, 0.3479]], "relaxed_in": "r²SCAN+rVV10", "before_relaxation": {"source": "a calculated one from the Alexandria database", "space_group": "I222", "cell": {"a": 6.604, "b": 8.698, "c": 9.503}, "sites": [["Cs", "2a", 0, 0, 0], ["Au", "4j", 0, 0.5, 0.1597], ["As", "2c", 0, 0, 0.5], ["Se", "8k", 0.1978, 0.163, 0.3503]]}}, "notes_on_the_results": {"notes": ["No moments survive from a start with parallel spins.", "The band gap is direct, at the zone-boundary point k = (0, 0, 1). Here k is in the reciprocal axes of the conventional cell.", "At its size, the gap in r²SCAN+rVV10 is typically 20 to 40% too narrow, by our tests, and can be under half the real one."], "on_the_method": {"known_error": "On compounds with a large volume per atom in our tests, it missed measured formation enthalpies by 0.06 eV per atom and volumes by 1.7% on average. Its competing phases and elements may have used any of our builds. Put on one zero, their energies agreed within 0.13 meV per atom in nine of ten, but about one magnetic run in fifty ended in another state."}}, "run_times": {"relaxation_and_ground_state": ["The learned potential PET-MAD, first guess at the structure, which DFT may not use (8 atoms): 8 s on 4 vCPUs (AMD EPYC).", "Our DFT code, r²SCAN+rVV10 single point, 3 runs (8 atoms): from 16 s (45 k-points, spin-polarised) to 39 s (144 k-points) on 4 vCPUs, summing to 73 s.", "Our DFT code, r²SCAN+rVV10 relaxation (8 atoms, 45 k-points, 7 steps): 50 s on 4 vCPUs (Intel Xeon).", "Our DFT code, r²SCAN+rVV10 single point with band energies (8 atoms, 96 k-points, bands at 107 k-points): 20 s on 16 vCPUs (Intel Xeon).", "Our DFT code, r²SCAN+rVV10 single point with band energies (8 atoms, 96 k-points, bands at 4 k-points): 20 s on 4 vCPUs (Intel Xeon).", "Our DFT code, r²SCAN+rVV10+SOC single point with band energies (8 atoms, 45 k-points, bands at 9 k-points): 15 s on 16 vCPUs (Intel Xeon).", "Together these used 19 vCPU-minutes."]}}